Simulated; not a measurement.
{"formula": "Ba2Ag4Zn3Sn", "space_group": "P-4m2", "property": "orbital make-up of the electronic states", "method": {"name": "r²SCAN, with Löwdin's projections of the states", "program": "our DFT code", "known_error": "In our tests on 61 crystals, our DFT code and VASP agreed within 0.05 eV on a centre and 1 point on a share nine times in ten, but another choice of orbitals often changes a share by 10 to 60% of itself, and typically moves a centre by 0.1 eV, or by 0.3 for an early metal's d and 0.7 for a metal's p."}, "notes": ["Our DFT code projects the states on free atoms' orbitals, made orthogonal by Löwdin's method, and our own script averages over energy, so counts and shares are approximate.", "A shell's centre is the mean energy of the middle 80% of its filled states, over all its element's atoms, and its marks are the means around their 10% and 90% points. Its count includes its share of the bonds, so a formally empty shell has one too.", "In our tests against measurement (in arXiv:1505.05245 and arXiv:2007.11150), r²SCAN put the d states of Zn and Cd 1.6 to 3.2 eV too high.", "Energies are from the Fermi level, and states are counted down to −12 eV, or −17 for Ba 5p, Zn 3d, Sn 5s and Sn 5p. A shell may have gaps between its marks, so its centre is a mean and needn't be a level. Weight in a distant band can pull a mark far out, and the centre too.", "Densities of states are of both spins, and are converged to about 5%, except beside narrow peaks and in dips. Those at the Fermi level are averaged over about 0.1 eV, so beside a steep edge they take in its tail.", "The empty d shell of Ba is projected on for the shares, and not for the counts.", "The d shell of Ba is wide enough to take in part of the neighbours' states, so its weight at the Fermi level can be too high.", "These states are calculated without spin–orbit coupling, which would split Ba 5p and Sn 5p."], "caution": "Some of these results are doubtful; see the notes after them.", "values": {"filled_shells": {"Ba 5p": {"electrons_per_atom": 6.0, "centre_eV": -13.85, "lower_mark_eV": -13.9, "upper_mark_eV": -13.7}, "Ag 4d": {"electrons_per_atom": 9.9, "centre_eV": -5.07, "lower_mark_eV": -5.9, "upper_mark_eV": -4.4}, "Zn 3d": {"electrons_per_atom": 10.0, "centre_eV": -7.46, "lower_mark_eV": -7.5, "upper_mark_eV": -7.1}, "Sn 5s": {"electrons_per_atom": 1.7, "centre_eV": -7.21, "lower_mark_eV": -8.7, "upper_mark_eV": -2.5}, "Sn 5p": {"electrons_per_atom": 3.6, "centre_eV": -2.3, "lower_mark_eV": -5.7, "upper_mark_eV": -0.4}}, "states_at_the_fermi_level_per_eV_per_atom": 0.44, "mean_states_per_eV_per_atom_in_ranges_from_the_fermi_level": {"−1.5 to 0 eV": 0.39, "−0.3 to 0 eV": 0.4, "0 to 0.3 eV": 0.5, "0 to 1.5 eV": 0.5}, "shares_at_the_fermi_level_percent": {"Ba 5d": 32, "Sn 5p": 15, "Ag 4d": 3, "Sn 5s": 1, "the rest": 49}, "states_at_the_fermi_level_per_eV_per_atom_of_its_element": {"Ba 5d": 0.7, "Ag 4d": 0.038, "Zn 3d": 0.005, "Sn 5s": 0.027, "Sn 5p": 0.65}}, "structure": {"cell": {"a": 4.722, "c": 10.812}, "sites": [["Ba", "2g", 0, 0.5, 0.2442], ["Ag", "1a", 0, 0, 0], ["Ag", "1b", 0.5, 0.5, 0], ["Ag", "2g", 0, 0.5, 0.6378], ["Zn", "1c", 0.5, 0.5, 0.5], ["Zn", "2g", 0, 0.5, 0.8841], ["Sn", "1d", 0, 0, 0.5]], "relaxed_in": "r²SCAN", "starting_structure": "a calculated one from the Alexandria database"}, "ground_state": {"method": "r²SCAN", "program": "our DFT code", "energy_above_hull_meV_per_atom": 84, "magnetic_order": "none"}, "notes_on_the_results": {"notes": ["Within 1.5 eV of the Fermi level the density of states, per eV and atom and averaged over about 0.1 eV, is highest (0.69) at +0.60 eV. Within 1.5 eV of the Fermi level it is lowest (0.35) at the lower end of that range.", "The rest of the states lies in shells that aren't named, such as most elements' outer s, or in no orbital, as between the atoms. At the Fermi level it is so large that the named shells are a poor description. Most metals' empty p shells aren't projected on, so their neighbours' counts and shares take in part of that weight."]}, "run_times": {"this_property": ["Our DFT code, r²SCAN single point with density of states, 2 runs (10 atoms, 256 k-points, 1,176-point k-mesh for the density of states): 36 to 38 s each on 16 vCPUs (AMD EPYC).", "Of these, the runs added for the analysis of the shells (methods run: r²SCAN) used 10 vCPU-minutes.", "Of these, the runs added for the analysis of the Fermi level (methods run: r²SCAN) used 9.6 vCPU-minutes.", "A calculation may also rest on runs that weren't added for it."]}}